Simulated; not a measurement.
{"formula": "SrMoO4", "space_group": "I4_1/a", "property": "a first look at the phonon spectrum and its stability", "method": {"name": "harmonic phonons in a learned potential, starting from the crystal as relaxed in r²SCAN", "program": "the learned potential PET-MAD", "settings": {"potential": "PET-MAD"}, "run_in": "PET-MAD", "by_quantity": ["standard entropy: PET-MAD, harmonic, on a structure that the potential relaxed and DFT didn't, at 298 K", "heat capacity: PET-MAD, harmonic, at constant volume, on a structure that the potential relaxed and DFT didn't, at 298 K", "highest phonon at Γ without LO–TO splitting: PET-MAD, harmonic, on a structure that the potential relaxed and DFT didn't"], "in_general": "The potential, and not DFT, relaxes the crystal. Force constants come from moving each atom in a supercell. A potential has no electric fields or spins, so the LO–TO splitting is missing. In PET-MAD, 14 of 217 non-magnetic crystals known at room temperature have imaginary modes, and nine in ten of the stable ones' entropies lie within 8% of measured ones (CRC Handbook; Robie and Hemingway, 1995). The potential gives the forces, and no DFT is run. Our own scripts relax the crystal, and find the force constants and frequencies at the calculated wavevectors. phonopy interpolates, and the scripts sum over its modes."}, "notes": ["Harmonic phonons in the learned potential PET-MAD, which learned r²SCAN, from moving each atom in a supercell at least 10 Å across. The potential itself relaxed the crystal, to 14.60 Å³ per atom, and every value here is for that structure, which DFT didn't relax. The potential has no electric fields, so a polar insulator's LO–TO splitting is missing, and the top of its spectrum may be too low.", "Dispersion: every mode's frequency in cm⁻¹ along three lines from Γ, in the reciprocal axes of the conventional cell, up to the wave that doubles the primitive cell. A point with * is interpolated."], "values": {"has_no_imaginary_phonon_by_a_learned_potential": true, "lowest_optical_phonon_at_Γ_(negative_if_imaginary)_by_a_learned_potential_in_cm⁻¹": 97, "highest_phonon_at_Γ_without_the_LO_shift_by_a_learned_potential_in_cm⁻¹": 864, "lowest_phonon_among_the_waves_that_double_the_cell_(negative_if_imaginary)_by_a_learned_potential_in_cm⁻¹": 63, "most_imaginary_phonon_(negative_or_0_if_there_is_none)_by_a_learned_potential_in_cm⁻¹": 0, "top_of_the_phonon_spectrum_by_a_learned_potential_in_cm⁻¹": 882, "mean_phonon_frequency_by_a_learned_potential_in_cm⁻¹": 345, "ratio_of_the_lowest_phonon_gap's_upper_edge_to_its_lower_(1_if_there_is_no_gap)_by_a_learned_potential": 1.1, "zero-point_energy_by_a_learned_potential_in_meV_per_atom": 64.2, "vibrational_entropy_at_298_K_by_a_learned_potential_in_J/(K·mol_of_atoms)": 23.3, "harmonic_heat_capacity_at_298_K_by_a_learned_potential_in_J/(K·mol_of_atoms)": 19.3}, "structure": {"origin_choice": 2, "cell": {"a": 5.411, "c": 11.987}, "sites": [["Sr", "4a", 0, 0.25, 0.125], ["Mo", "4b", 0, 0.25, 0.625], ["O", "16f", 0.138, 0.0137, 0.7065]], "relaxed_in": "r²SCAN", "starting_structure": "a measured one from the Crystallography Open Database"}, "notes_on_the_results": {"notes": ["Stability: no mode is imaginary at the wavevectors that were calculated, and the interpolation finds none between them, though it can miss a weak instability to a uniform strain.", "At Γ the optical modes are at 97, 107 (×2), 123 (×2), 136 (×2), 152, 162, 164 (×2), 177, 228, 228 (×2), 258, 306 (×2), 311, 319, 355, 365 (×2), 385, 389, 767, 774 (×2), 780 (×2), 816, 863 and 864 cm⁻¹. The whole spectrum's top is 882 cm⁻¹.", "On the zone's boundary, where a wave doubles the cell, the lowest mode at each point is 63 cm⁻¹ at q = (0, 0, 1), 71 cm⁻¹ at q = (1/2, 0, 1/2) and 75 cm⁻¹ at q = (1/2, 1/2, 0). The softest has 39% of its kinetic energy on Mo, 32% on Sr and 29% on O, and moves the atoms mostly perpendicular to c. Here q is in the reciprocal axes of the conventional cell.", "Branches, with each element's share of their kinetic energy: 18 from 0 to 233 cm⁻¹ (44% O, 33% Sr, 23% Mo); 10 from 258 to 391 cm⁻¹ (93% O); 8 from 761 to 882 cm⁻¹ (85% O, 15% Mo). The widest gap between them spans 370 cm⁻¹. The lowest gap runs from 233 to 258 cm⁻¹, and the frequency of its upper edge is 1.10 times that of its lower edge.", "The mean frequency is 345 cm⁻¹. By element it is 132 for Sr, 277 for Mo and 416 for O. At 298 K the root-mean-square displacement along one axis, averaged over all directions, is 0.088 Å for Sr, 0.082 Å for Mo and 0.108 Å for O.", "The zero-point energy is 64.2 meV per atom, and the vibrational free energy, with it, is 29 meV per atom at 298 K, −69 at 600 K and −254 at 1000 K. At 298 K the entropy is 23.3 and the heat capacity at constant volume 19.3 J/(K·mol of atoms), which is 77% of 3R. These leave out anharmonicity, thermal expansion and any part of the electrons or spins.", "Along (ζ, 0, 0), ζ = 0: 0 (×3), 97, 107 (×2), 123 (×2), 136 (×2), 152, 162, 164 (×2), 177, 228, 228 (×2), 258, 306 (×2), 311, 319, 355, 365 (×2), 385, 389, 767, 774 (×2), 780 (×2), 816, 863, 864; ζ = 1/2*: 68, 81, 91, 93, 107, 115, 119, 127, 138, 143, 152, 154, 174, 188, 189, 192, 209, 221, 289, 299, 314, 334, 340, 344, 361, 369, 371, 382, 766, 773, 780, 790, 804, 859, 862, 871; ζ = 1: 63 (×2), 80 (×2), 101 (×2), 115 (×2), 144 (×2), 151 (×2), 169 (×2), 189 (×2), 202 (×2), 319 (×2), 320 (×2), 340 (×2), 368 (×2), 382 (×2), 762 (×2), 793 (×2), 844 (×2), 874 (×2).", "Along (ζ, ζ, 0), ζ = 0: as above; ζ = 1/4*: 46, 59, 88, 98, 99, 109, 120, 124, 135, 138, 159 (×2), 171, 179, 195, 201, 216, 233, 267, 295, 307, 325, 344, 346, 352, 368, 373, 391, 770, 776, 786, 790, 797, 818, 862, 868; ζ = 1/2: 75 (×2), 91 (×2), 108 (×2), 112 (×2), 139 (×2), 158 (×2), 170 (×2), 195 (×2), 222 (×2), 288 (×2), 318 (×2), 352 (×2), 356 (×2), 380 (×2), 775 (×2), 793 (×2), 824 (×2), 860 (×2).", "Along (0, 0, ζ), ζ = 0: as above; ζ = 1/2*: 36 (×2), 72, 94 (×2), 100, 125 (×2), 134 (×2), 154, 156, 168 (×2), 175, 213, 216 (×2), 285, 312 (×2), 324, 325, 349, 367 (×2), 385, 386, 766 (×2), 788 (×2), 806, 827, 862, 879; ζ = 1: 63 (×2), 80 (×2), 101 (×2), 115 (×2), 144 (×2), 151 (×2), 169 (×2), 189 (×2), 202 (×2), 319 (×2), 320 (×2), 340 (×2), 368 (×2), 382 (×2), 762 (×2), 793 (×2), 844 (×2), 874 (×2)."]}, "run_times": {"this_calculation": ["The learned potential PET-MAD, relaxation, and finite-displacement phonons in a supercell (96 atoms, 72 displacements): 43 s on 4 vCPUs (AMD EPYC).", "phonopy, phonon spectrum and thermal properties from given force constants (12 atoms): 2 s on 4 vCPUs (AMD EPYC).", "phonopy, phonon dispersion from given force constants (12 atoms): 2 s on 4 vCPUs (AMD EPYC).", "Together these used 3.1 vCPU-minutes."]}}